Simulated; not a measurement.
{"series": "Fluorite oxides with 2 Gd on cation sites and 1 anion vacancy, in a cell of 32 formula units, as a (111) film at +3% strain", "what_changes": "the host", "about": "These values are gathered from the members' own records, and the series may have further members that aren't given here. A pair of members is compared in the methods that have both. The methods disagree on it if two put it in opposite orders, each by more than any stated margin, and it's otherwise too close to tell if one is within that margin. Signs are counted likewise. A percentage is null where the mean size is within the margin. Agreement between methods doesn't show that they're right.", "quantities": [{"quantity": "the monoclinic (P2₁/c) phase's energy over that of the polar phase in the film's named orientation, in meV per formula unit"}, {"quantity": "the tetragonal (P4₂/nmc) phase's energy over that of the polar phase in the film's named orientation, in meV per formula unit"}, {"quantity": "the best-oriented polar phase's energy over that of the polar phase in the film's named orientation, in meV per formula unit"}, {"quantity": "the polar phase's gap, in eV", "methods_and_checks": ["DFT, from structures that the learned potential PET-MAD proposed. Each semilocal functional has its own relaxations, and any other method is a single point on those of r²SCAN+rVV10. A film is a bulk cell, strained from its own composition's stress-free polar phase. The gap counts a defect's level. The nearest checks against measurements follow. The HSE06 gap, against a film of Hf0.5Zr0.5O2: 6% too high on 1 value (mark 10%). This met our marks."], "members": [{"member": "Hf0.5Zr0.5O2", "r²SCAN+rVV10": 3.85, "r²SCAN": 3.91, "PBEsol": 3.46, "LDA": 3.42, "HSE06": 4.95}, {"member": "HfO2", "r²SCAN+rVV10": 3.94, "r²SCAN": 4.03, "PBEsol": 3.55, "LDA": 3.49, "HSE06": 5.06}, {"member": "ZrO2", "note": "No value, as the polar phase relaxed to a structure nearer to the tetragonal phase."}], "agreement": {"margin": 0.03, "all methods": {"on_each_member's_sign": {"agree": 2, "disagree": 0}, "on_each_pair's_order": {"agree": 1, "disagree": 0}}, "r²SCAN against r²SCAN+rVV10": {"on_each_member's_sign": {"agree": 2, "disagree": 0}, "on_each_pair's_order": {"agree": 1, "disagree": 0}, "mean_difference": 0.075, "mean_absolute_difference_as_percent_of_the_mean_size": 1.9, "mean_absolute_difference_in_changes_between_members_as_percent_of_their_mean_size": 33.3}, "PBEsol against r²SCAN+rVV10": {"on_each_member's_sign": {"agree": 2, "disagree": 0}, "on_each_pair's_order": {"agree": 1, "disagree": 0}, "mean_difference": -0.39, "mean_absolute_difference_as_percent_of_the_mean_size": 10.0, "mean_absolute_difference_in_changes_between_members_as_percent_of_their_mean_size": 0.0}, "LDA against r²SCAN+rVV10": {"on_each_member's_sign": {"agree": 2, "disagree": 0}, "on_each_pair's_order": {"agree": 1, "disagree": 0}, "mean_difference": -0.44, "mean_absolute_difference_as_percent_of_the_mean_size": 11.3, "mean_absolute_difference_in_changes_between_members_as_percent_of_their_mean_size": 22.2}, "HSE06 against r²SCAN+rVV10": {"on_each_member's_sign": {"agree": 2, "disagree": 0}, "on_each_pair's_order": {"agree": 1, "disagree": 0}, "mean_difference": 1.11, "mean_absolute_difference_as_percent_of_the_mean_size": 28.5, "mean_absolute_difference_in_changes_between_members_as_percent_of_their_mean_size": 22.2}}}, {"quantity": "the barrier to uniform reversal by the tetragonal structure, in meV per formula unit"}, {"quantity": "the barrier to uniform reversal across the cation planes, in meV per formula unit"}, {"quantity": "the barrier on the lowest free path found, in meV per formula unit"}, {"quantity": "the polarisation that reverses by the tetragonal structure, in μC/cm²", "methods_and_checks": ["DFT, from structures that the learned potential PET-MAD proposed. Each semilocal functional has its own relaxations, and any other method is a single point on those of r²SCAN+rVV10. A film is a bulk cell, strained from its own composition's stress-free polar phase. The nearest checks against measurements follow, for r²SCAN+rVV10. The polarisation by the tetragonal route, against spontaneous ones inferred from Y-doped HfO2 films: 12% off on 3 values (mark 20%). This met our marks. That polarisation, against √3 times the remanent one of (111) HfO2 films with Ce, Y or Zr: 2.1 times as large on 5 values (mark 20%); the changes are 46% off; 2 of 2 go the right way. This missed our marks. A remanent value counts only the part of a film that is polar and switches."], "members": [{"member": "Hf0.5Zr0.5O2", "r²SCAN+rVV10": 37.4, "r²SCAN": 33.1, "PBEsol": 37.9, "LDA": 41.0}, {"member": "HfO2", "r²SCAN+rVV10": 38.9, "r²SCAN": 34.5, "PBEsol": 39.0, "LDA": 42.8}, {"member": "ZrO2", "note": "No value, as the polar phase relaxed to a structure nearer to the tetragonal phase."}], "agreement": {"margin": 0.3, "all methods": {"on_each_member's_sign": {"agree": 2, "disagree": 0}, "on_each_pair's_order": {"agree": 1, "disagree": 0}}, "r²SCAN against r²SCAN+rVV10": {"on_each_member's_sign": {"agree": 2, "disagree": 0}, "on_each_pair's_order": {"agree": 1, "disagree": 0}, "mean_difference": -4.35, "mean_absolute_difference_as_percent_of_the_mean_size": 11.4, "mean_absolute_difference_in_changes_between_members_as_percent_of_their_mean_size": 6.7}, "PBEsol against r²SCAN+rVV10": {"on_each_member's_sign": {"agree": 2, "disagree": 0}, "on_each_pair's_order": {"agree": 1, "disagree": 0}, "mean_difference": 0.3, "mean_absolute_difference_as_percent_of_the_mean_size": 0.8, "mean_absolute_difference_in_changes_between_members_as_percent_of_their_mean_size": 26.7}, "LDA against r²SCAN+rVV10": {"on_each_member's_sign": {"agree": 2, "disagree": 0}, "on_each_pair's_order": {"agree": 1, "disagree": 0}, "mean_difference": 3.75, "mean_absolute_difference_as_percent_of_the_mean_size": 9.8, "mean_absolute_difference_in_changes_between_members_as_percent_of_their_mean_size": 20.0}}}, {"quantity": "the polarisation that reverses across the cation planes, in μC/cm²", "methods_and_checks": ["DFT, from structures that the learned potential PET-MAD proposed. Each semilocal functional has its own relaxations, and any other method is a single point on those of r²SCAN+rVV10. A film is a bulk cell, strained from its own composition's stress-free polar phase. The nearest checks against measurements follow, for r²SCAN+rVV10. The polarisation by the tetragonal route, against spontaneous ones inferred from Y-doped HfO2 films: 12% off on 3 values (mark 20%). This met our marks. That polarisation, against √3 times the remanent one of (111) HfO2 films with Ce, Y or Zr: 2.1 times as large on 5 values (mark 20%); the changes are 46% off; 2 of 2 go the right way. This missed our marks. A remanent value counts only the part of a film that is polar and switches."], "members": [{"member": "Hf0.5Zr0.5O2", "r²SCAN+rVV10": 73.9, "r²SCAN": 76.5, "PBEsol": 74.0, "LDA": 73.2}, {"member": "HfO2", "r²SCAN+rVV10": 74.0, "r²SCAN": 76.9, "PBEsol": 74.2, "LDA": 72.9}, {"member": "ZrO2", "note": "No value, as the polar phase relaxed to a structure nearer to the tetragonal phase."}], "agreement": {"margin": 0.3, "all methods": {"on_each_member's_sign": {"agree": 2, "disagree": 0}, "on_each_pair's_order": {"agree": 0, "disagree": 0, "too_close_to_tell": 1}}, "r²SCAN against r²SCAN+rVV10": {"on_each_member's_sign": {"agree": 2, "disagree": 0}, "on_each_pair's_order": {"agree": 0, "disagree": 0, "too_close_to_tell": 1}, "mean_difference": 2.75, "mean_absolute_difference_as_percent_of_the_mean_size": 3.7, "mean_absolute_difference_in_changes_between_members_as_percent_of_their_mean_size": null}, "PBEsol against r²SCAN+rVV10": {"on_each_member's_sign": {"agree": 2, "disagree": 0}, "on_each_pair's_order": {"agree": 0, "disagree": 0, "too_close_to_tell": 1}, "mean_difference": 0.15, "mean_absolute_difference_as_percent_of_the_mean_size": 0.2, "mean_absolute_difference_in_changes_between_members_as_percent_of_their_mean_size": null}, "LDA against r²SCAN+rVV10": {"on_each_member's_sign": {"agree": 2, "disagree": 0}, "on_each_pair's_order": {"agree": 0, "disagree": 0, "too_close_to_tell": 1}, "mean_difference": -0.9, "mean_absolute_difference_as_percent_of_the_mean_size": 1.2, "mean_absolute_difference_in_changes_between_members_as_percent_of_their_mean_size": null}}}]}